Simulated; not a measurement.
{"formula": "K2CO3", "space_group": "C2/c", "property": "orbital make-up of the electronic states", "method": {"name": "r²SCAN, with Löwdin's projections of the states", "program": "our DFT code", "known_error": "In our tests on 61 crystals, our DFT code and VASP agreed within 0.05 eV on a centre and 1 point on a share nine times in ten, but another choice of orbitals often changes a share by 10 to 60% of itself, and typically moves a centre by 0.1 eV, or by 0.3 for an early metal's d and 0.7 for a metal's p."}, "notes": ["Our DFT code projects the states on free atoms' orbitals, made orthogonal by Löwdin's method, and our own script averages over energy, so counts and shares are approximate.", "A shell's centre is the mean energy of the middle 80% of its filled states, over all its element's atoms, and its marks are the means around their 10% and 90% points. Its count includes its share of the bonds, so a formally empty shell has one too.", "What a shell has below the lowest energy that is counted, as in the 2s bands of N, O and F, is left out, so its count can be short.", "Energies are from the valence-band top, and states are counted down to −12 eV, or −17 for K 3p. A shell may have gaps between its marks, so its centre is a mean and needn't be a level. Weight in a distant band can pull a mark far out, and the centre too.", "The shares of the highest filled and the lowest empty state are means over any states that are degenerate with them. Those within 0.3 eV can differ, since a flatter band nearby can outweigh that state.", "The remaining notes are on the crystal's structure and ground state.", "The gap in r²SCAN is typically 20 to 30% too narrow, by our tests."], "caution": "Some of these results are doubtful; see the notes after them.", "structure": {"cell": {"a": 5.592, "b": 10.033, "c": 6.752, "beta": 100.83}, "sites": [["K", "4a", 0, 0, 0], ["K", "4e", 0, 0.3344, 0.25], ["C", "4e", 0, 0.6681, 0.25], ["O", "4e", 0, 0.7969, 0.25], ["O", "8f", 0.1719, 0.3959, 0.6872]], "relaxed_in": "r²SCAN", "starting_structure": "a calculated one from the Materials Project"}, "values": {"filled_shells": {"K 3p": {"electrons_per_atom": 6.0, "centre_eV": -12.29, "lower_mark_eV": -12.6, "upper_mark_eV": -12.0}, "C 2p": {"electrons_per_atom": 1.4, "centre_eV": -5.72, "lower_mark_eV": -5.9, "upper_mark_eV": -5.6}, "O 2p": {"electrons_per_atom": 4.9, "centre_eV": -2.82, "lower_mark_eV": -6.4, "upper_mark_eV": -0.5}}, "shares_within_0.3_eV_of_the_valence_band_top_percent": {"O 2p": 98, "the rest": 2}, "shares_within_0.3_eV_of_the_conduction_band_bottom_percent": {"O 2p": 1, "the rest": 99}, "shares_of_the_highest_filled_state_percent": {"O 2p": 99, "the rest": 1}, "shares_of_the_lowest_empty_state_percent": {"the rest": 100}}, "ground_state": {"method": "r²SCAN", "program": "our DFT code", "energy_above_hull_meV_per_atom": 0, "magnetic_order": "none"}, "notes_on_the_results": {"notes": ["The highest energy at which K 3p holds most of the states is −11.87 eV, and the next band begins 3.95 eV above that.", "The rest of the states lies in shells that aren't named, such as most elements' outer s, or in no orbital, as between the atoms. At the conduction-band bottom it is so large that the named shells are a poor description. Most metals' empty p shells aren't projected on, so their neighbours' counts and shares take in part of that weight."]}, "run_times": {"this_property": ["Our DFT code, r²SCAN single point with density of states (12 atoms, 100 k-points, 1,296-point k-mesh for the density of states): 18 s on 16 vCPUs (AMD EPYC)."]}}